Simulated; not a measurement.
{"title": "H• breaking the last Ge–Ge back bond of (*Ge)GeH₂(OH), on Ge(111), with one H on each top Ge atom", "sort": "a radical's attack on the last back bond", "process": "chemical etching, by neutral molecules or atoms in a vacuum, with no ions, light or solvent", "equation": "(*Ge)GeH₂(OH) + H(g) → *Ge• + GeH₃(OH)(g)", "notation": "A star marks an atom that is bound to the rest of the solid, a dot a dangling bond, and (g) one molecule or atom in the gas.", "surface": "Ge(111), with one H on each top Ge atom. In place of one H, a further Ge atom with H, H and OH was bound to the surface.", "molecules": ["H, hydrogen atom"], "series": [{"series": "A radical breaks one of a surface atom's bonds (the etchant: H; the surface: Ge(111), with one H on each top Ge atom; the site: 1; the bond: to *Ge (a back bond); the atom's bonds to the solid: 1; the atom that the radical attacks: the reacting one; the added atom: Ge)", "what_changes": "the atom's end groups", "here": "H₂(OH)"}], "method": {"slab": "The slab was cut from the bulk crystal, with 3 bilayers and an H-capped back. The lowest bilayer and its H are held. For this record DFT relaxed all but the 27 held atoms of the slab's 76 (Ge₅₅H₂₀O), in a periodic cell of 12.00 by 12.00 Å at 120° (1.25 nm²) that is 27.5 Å high.", "dft": "Plane-wave PAW DFT, with a cutoff of 540 eV (around which the plane waves fade out), a 2×2 mesh of k-points shifted from Γ by 0.5 and 0.5 of a step, Gaussian smearing of 0.01 eV and a dipole correction. Each gas is one molecule in a box, at the same cutoff. Structures were converged on r²SCAN+rVV10's own forces, to 0.03 eV/Å unless a doubt says otherwise, by our optimiser, in which a learned potential only chooses the next point. Each energy is then a single point with a search for lower electronic states, magnetic ones included. The values in HSE06-D3(BJ), rev-vdW-DF2 and RPBE are such single points on r²SCAN+rVV10's structures, and not those methods' own minima or saddles. RPBE has no dispersion term, so can put a state that dispersion binds, as it does a large adsorbed molecule, far too high.", "search": "Paths were searched with the potential PET-MAD (PET-MAD-S 1.6, learned from r²SCAN without spin), with D3(BJ) added. From 1 choice of reacting atoms it relaxed 80 poses with the bonds half made, tried to climb from 4 of them to saddles, and drove the bonds from 10 other starts, and found 10 paths, repeats included. 2 of the lowest paths were then tried in DFT. The record gives one that runs downhill from the gas if there is one, and otherwise the lowest, preferring those without side reactions. A lower path, or another reaction altogether, may exist. Any barrier between the gas and the path's start wasn't searched for in DFT. Beside those counts, a second search from 23 new starts, with another learned potential, offered DFT one further path. Paths that begin after some other reaction were refused. The lowest product was also sought by a second search, from new starts.", "clusters": "A value “on a cluster” is the slab's in HSE06-D3(BJ), plus the named method's less HSE06-D3(BJ)'s on H13Ge5O, which is cut from each structure around the reacting atoms, with H on its 9 cut bonds. A gas is its own cluster. Those runs are the DFT code's, all-electron and scalar-relativistic, with the functionals in x2c-TZVPPall with added diffuse functions, and with no counterpoise correction. CCSD(T) is on restricted Hartree–Fock orbitals, with a frozen core and frozen natural orbitals, in x2c-TZVPPall, and MP2 adds the step to x2c-QZVPPall with diffuse functions, without extrapolating. Whatever the cluster leaves out, such as most of a molecule's binding by dispersion, stays the hybrid's. As a test of the cut, the change from r²SCAN+rVV10 to HSE06-D3(BJ) in the reaction energy differs by 0.08 eV between cluster and slab, or 8% of that value.", "zero_point_terms": "They are harmonic, from the vibrations of 10 atoms at and around the reacting bonds, with all the others held.", "warnings": "The optimiser's points go through the program's interface for dynamics, which can warn of a trajectory's energy whenever the search jumps to an unrelated structure. A real change of electronic state at a given structure shows against its single point, and is then listed as a doubt."}, "known_errors": ["For five abstractions of H from silanes and germane by H or Br atoms in the gas, whose measured activation energies are 0.03 to 0.22 eV, r²SCAN+rVV10 and HSE06-D3(BJ) gave no barrier, and CCSD(T) on r²SCAN+rVV10's paths was 67% too low, so all missed our mark. The highest step of one atom's removal didn't predict the measured activation energies of eight whole etches of Si and SiO₂, and missed our mark. Three of those, all by halogens or their atoms, had a stage for which no path to a stable product was found, and the other five were off by 0.8 eV on average (about 80%).", "In a random 44 steps with a whole barrier, a harder search from another seed moved that by a mean 0.04 eV (3%), and lowered no highest saddle by over 0.05 eV, but in two it found only a barrier 0.3 or 0.5 eV (5 or 48%) higher. Of eight with a partial or stray path, it lowered one by 1.05 eV (75% of those barriers' mean). Of 11 with no barrier, it gave a saddle in one. ", "Energies are electronic ones, extrapolated to no smearing, with no zero-point, thermal or entropy terms and no spin–orbit coupling. They hold for this slab and coverage, and the slab's size wasn't varied for this case."], "doubts": ["Semilocal DFT spreads an unpaired electron too widely, which usually lowers a radical's barriers, and can remove them."], "reacting_bonds": {"mechanism_searched": "The radical binds to the reacting Ge atom, and the bond parts. An attack on the bond's other atom is another step.", "site_and_mechanism": "directly", "bonds_to_form": ["Ge72–H77"], "bonds_to_break": ["Ge72–Ge46"]}, "outcome": "No barrier was found along this path. DFT followed it downhill to the reacted state. It starts 0.05 eV below the reactants apart, with the gas's nearest atom 2.7 Å from one of the surface's. That took a rough scan of the bonds' lengths out of a shallow minimum, which rose by no more than 0.02 eV. The step's largest rise is from the path's end to the products apart.", "values": [{"quantity": "barrier from the path's start to its end", "definition": "No saddle was found, in r²SCAN+rVV10. The other methods didn't test that.", "eV": {"r²SCAN+rVV10": 0.0}}, {"quantity": "largest rise", "definition": "Each method's own largest rise from one state to a later one, between the reactants and the products, among the states that it calculated. In r²SCAN+rVV10 it's from the path's end to the products apart.", "eV": {"r²SCAN+rVV10": 0.26, "CCSD(T) on a cluster": 0.3, "HSE06-D3(BJ)": 0.35, "rev-vdW-DF2": 0.23, "RPBE": 0.04, "ωB97M-V on a cluster": 0.3}, "agreement": "The slab's 3 methods with dispersion span 0.12 eV, or 46% of r²SCAN+rVV10's value.", "zero_point_term_to_add_eV": {"r²SCAN+rVV10": -0.01}}, {"quantity": "adsorption energy", "definition": "The energy of the path's start less that of the reactants apart. It's negative where the gas binds, before it reacts. Only places near the reacting sites were searched.", "eV": {"r²SCAN+rVV10": -0.05, "CCSD(T) on a cluster": 0.0, "HSE06-D3(BJ)": -0.01, "rev-vdW-DF2": -0.04, "RPBE": 0.04, "ωB97M-V on a cluster": 0.04}, "agreement": "The slab's 3 methods with dispersion agree on the sign, and span 0.04 eV. RPBE, without dispersion, has the opposite sign to r²SCAN+rVV10. ωB97M-V on a cluster has the opposite sign to r²SCAN+rVV10.", "zero_point_term_to_add_eV": {"r²SCAN+rVV10": 0.02}}, {"quantity": "reaction energy", "definition": "The energy of the products apart less that of the reactants apart. It's negative where the step releases energy. The surface after was relaxed from this path's end, and may not be in its lowest form.", "eV": {"r²SCAN+rVV10": -0.97, "CCSD(T) on a cluster": -0.86, "HSE06-D3(BJ)": -0.77, "rev-vdW-DF2": -1.13, "RPBE": -1.42, "ωB97M-V on a cluster": -0.92}, "agreement": "The slab's 3 methods with dispersion agree on the sign, and span 0.36 eV, or 37% of r²SCAN+rVV10's value. RPBE, without dispersion, has the same sign as r²SCAN+rVV10.", "zero_point_term_to_add_eV": {"r²SCAN+rVV10": 0.18}}, {"quantity": "reaction energy before anything leaves", "definition": "The energy of the path's end less that of the reactants apart.", "eV": {"r²SCAN+rVV10": -1.22, "CCSD(T) on a cluster": -1.16, "HSE06-D3(BJ)": -1.13, "rev-vdW-DF2": -1.35, "RPBE": -1.29, "ωB97M-V on a cluster": -1.22}, "agreement": "The slab's 3 methods with dispersion agree on the sign, and span 0.22 eV, or 18% of r²SCAN+rVV10's value. RPBE, without dispersion, has the same sign as r²SCAN+rVV10.", "zero_point_term_to_add_eV": {"r²SCAN+rVV10": 0.19}}, {"quantity": "desorption energy of what leaves", "definition": "The energy of the products apart less that of the path's end. It includes the surface's relaxation afterwards, and no barrier to it was searched for.", "eV": {"r²SCAN+rVV10": 0.26, "CCSD(T) on a cluster": 0.3, "HSE06-D3(BJ)": 0.35, "rev-vdW-DF2": 0.23, "RPBE": -0.12, "ωB97M-V on a cluster": 0.3}, "agreement": "The slab's 3 methods with dispersion agree on the sign, and span 0.12 eV, or 46% of r²SCAN+rVV10's value. RPBE, without dispersion, has the opposite sign to r²SCAN+rVV10.", "zero_point_term_to_add_eV": {"r²SCAN+rVV10": -0.01}}], "notes": ["A separate search over sites and conformers found no product of this equation alone that lies more than 0.05 eV below this path's."], "states": {"about": "All of these are r²SCAN+rVV10's, unless a key names another method. An atom's number is its place in the cell, and a bonded neighbour is any atom within about 1.3 times the sum of the covalent radii, which at a saddle can be a mere contact. Energies count from the surface before the step, with any arriving gas far away. Stiff vibrations are the harmonic ones above 1300 cm⁻¹, of the atoms around the reacting bonds alone. Bader's charges are left out where their basins were doubtful, and on a slab with covalent bonds between like atoms, where their signs can mislead. Löwdin's are on another scale, and are too positive by the electrons that their orbitals miss, as their mean shows. Atoms' moments are Hirshfeld's. A slab's gap and edges are those of the whole thin slab at its k-points, surface states and underside included, so they aren't the material's own. Those points omit Γ, so they can overstate even the slab's gap, and serve only to compare states. Where a molecule has no bound empty level, its LUMO is a state of its box. The dipole is the whole cell's, and is positive where its positive end is on top.", "in_order": [{"state": "the surface before the step", "is": "a minimum", "lengths_Å": {"Ge72–Ge46": 2.43}, "stiff_vibrations_per_cm": [2082, 2140, 3784], "bonded_neighbours_Å": {"Ge46": "Ge72 2.43, Ge40 2.44, Ge39 2.44, Ge37 2.44", "Ge72": "H74 1.53, H73 1.53, O75 1.79, Ge46 2.43"}, "loewdin_charges_e": {"Ge46": -0.03, "Ge72": 0.69, "mean of all atoms": 0.03}, "gap_eV": {"r²SCAN+rVV10": 1.48, "HSE06-D3(BJ)": 1.82}, "band_edges_from_the_vacuum_eV": {"r²SCAN+rVV10": {"highest_filled": -4.87, "lowest_empty": -3.39}, "HSE06-D3(BJ)": {"highest_filled": -5.06, "lowest_empty": -3.23}}, "dipole_e_Å": -0.12}, {"state": "the arriving gas", "is": "an atom of H", "bonded_neighbours_Å": {"H77": "none"}, "loewdin_charges_e": {"H77": 0.0, "mean of all atoms": 0.0}, "moments_muB": {"molecule": 1.0, "H77": 1.0}}, {"state": "the path's start", "is": "a minimum", "energy_eV": -0.05, "lengths_Å": {"Ge72–H77": 2.96, "Ge72–Ge46": 2.43}, "stiff_vibrations_per_cm": [2078, 2136, 3783], "bonded_neighbours_Å": {"Ge46": "Ge72 2.43, Ge40 2.44, Ge39 2.44, Ge37 2.44", "Ge72": "H74 1.53, H73 1.54, O75 1.79, Ge46 2.43", "H77": "none"}, "loewdin_charges_e": {"Ge46": -0.02, "Ge72": 0.67, "H77": 0.01, "mean of all atoms": 0.03}, "moments_muB": {"cell": 1.0, "H77": 0.91}, "gap_eV": {"r²SCAN+rVV10": 1.48, "HSE06-D3(BJ)": 1.82}, "dipole_e_Å": -0.13}, {"state": "the path's end", "is": "a minimum", "energy_eV": -1.22, "lengths_Å": {"Ge72–H77": 1.52, "Ge72–Ge46": 3.63}, "stiff_vibrations_per_cm": [2110, 2119, 2176, 3777], "bonded_neighbours_Å": {"Ge46": "Ge40 2.43, Ge39 2.43, Ge37 2.44", "Ge72": "H77 1.52, H73 1.53, H74 1.53, O75 1.79", "H77": "Ge72 1.52"}, "loewdin_charges_e": {"Ge46": -0.01, "Ge72": 0.78, "H77": -0.04, "mean of all atoms": 0.03}, "moments_muB": {"cell": 1.0, "Ge46": 0.48}, "gap_eV": {"r²SCAN+rVV10": 0.57, "HSE06-D3(BJ)": 0.91}, "dipole_e_Å": -0.17}, {"state": "the surface after the step", "is": "a minimum", "bonded_neighbours_Å": {"Ge46": "Ge40 2.44, Ge39 2.44, Ge37 2.44"}, "loewdin_charges_e": {"Ge46": 0.02, "mean of all atoms": 0.03}, "moments_muB": {"cell": 1.0, "Ge46": 0.55}, "gap_eV": {"r²SCAN+rVV10": 0.57, "HSE06-D3(BJ)": 0.91}, "band_edges_from_the_vacuum_eV": {"r²SCAN+rVV10": {"highest_filled": -4.7, "lowest_empty": -4.13}, "HSE06-D3(BJ)": {"highest_filled": -4.86, "lowest_empty": -3.95}}, "dipole_e_Å": -0.01}, {"state": "the leaving gas", "is": "a molecule of GeH₄O", "lengths_Å": {"Ge72–H77": 1.53}, "stiff_vibrations_per_cm": [2132, 2134, 2191, 3851], "bonded_neighbours_Å": {"Ge72": "H73 1.52, H77 1.53, H74 1.53, O75 1.78", "H77": "Ge72 1.53"}, "loewdin_charges_e": {"Ge72": 0.82, "H77": -0.07, "mean of all atoms": 0.05}, "homo_lumo_gap_eV": {"r²SCAN+rVV10": 6.55, "HSE06-D3(BJ)": 7.25}}]}, "structures": {"about": "Positions in Å of the reacting groups and the atoms that hold them, with the vacuum along +z. The minima and saddles are r²SCAN+rVV10's. The slab is periodic in its plane, so two bonded atoms may be printed a cell apart.", "the path's start": "Ge37 2.01 8.08 14.06; Ge39 4.01 4.62 14.05; Ge40 6.01 8.08 14.05; Ge46 4.01 6.93 14.85; Ge72 3.95 6.86 17.28; H73 5.16 6.11 17.85; H74 3.82 8.24 17.91; O75 2.44 6.03 17.76; H76 2.42 5.12 17.47; H77 3.91 6.78 20.23", "the path's end": "Ge37 2.00 8.08 14.07; Ge39 4.00 4.61 14.05; Ge40 6.01 8.08 14.06; Ge46 4.01 6.92 14.82; Ge72 3.96 7.51 18.40; H73 5.35 6.94 18.09; H74 3.73 8.76 17.55; O75 2.71 6.28 18.05; H76 2.84 5.89 17.18; H77 3.77 7.79 19.88"}, "run_times": ["relaxations with the learned potential PET-MAD and D3(BJ) (76 atoms): 71 s on 8 vCPUs (AMD EPYC).", "r²SCAN+rVV10 relaxation, with the learned potential PET-MAD choosing the steps, 9 runs (71 to 77 atoms): 75 to 2,498 s each on 16 vCPUs (AMD EPYC, Intel Xeon).", "r²SCAN+rVV10 single point, with a search for lower electronic states, 11 runs (71 to 77 atoms): 221 to 607 s each on 16 vCPUs (AMD EPYC, Intel Xeon).", "search for the step's paths with the learned potential PET-MAD and D3(BJ) (77 atoms): 409 s on 16 vCPUs (AMD EPYC).", "starts for a second search with the learned potential PET-MAD and D3(BJ) (77 atoms): 257 s on 8 vCPUs (AMD EPYC).", "searches for saddles and their ends with a learned potential, and not DFT (77 atoms): 43 s on one shared H100.", "single points on a second search's paths with the learned potential PET-MAD and D3(BJ) (77 atoms): 74 s on 4 vCPUs (AMD EPYC).", "r²SCAN+rVV10 relaxation of a molecule in the DFT code, with the learned potential PET-MAD choosing the steps, 3 runs (1 to 6 atoms): 23 to 45 s each on 8 vCPUs (AMD EPYC, Intel Xeon).", "r²SCAN+rVV10 single point of a molecule in the DFT code, with a search for lower electronic states, 3 runs (1 to 6 atoms): 28 to 35 s each on 8 vCPUs (AMD EPYC, AMD EPYC 9755).", "r²SCAN+rVV10 search for saddles and their ends in the DFT code, with the learned potential PET-MAD choosing the steps (77 atoms): 4,055 s on 16 vCPUs (Intel Xeon).", "search for the lowest product with the learned potential PET-MAD and D3(BJ) (77 atoms): 94 s on 16 vCPUs (AMD EPYC).", "first guesses at the step's saddles with the learned potential PET-MAD and D3(BJ) (77 atoms): 149 s on 16 vCPUs (Intel Xeon).", "relaxations with a learned potential, and not DFT (71 atoms): 5 s on one shared H100.", "checks of the proposed structures with the learned potential PET-MAD and D3(BJ) (77 atoms): 36 s on 8 vCPUs (AMD EPYC).", "rev-vdW-DF2 single point of a molecule in the DFT code, with a search for lower electronic states, 2 runs (1 to 6 atoms): 18 to 44 s each on 8 vCPUs (AMD EPYC, Intel Xeon).", "RPBE single point of a molecule in the DFT code, with a search for lower electronic states, 2 runs (1 to 6 atoms): 11 to 71 s each on 8 vCPUs (AMD EPYC, Intel Xeon).", "HSE06-D3(BJ) single point of a molecule in the DFT code, with a search for lower electronic states, 2 runs (1 to 6 atoms): 26 to 74 s each on 8 vCPUs (AMD EPYC, Intel Xeon).", "rev-vdW-DF2 single point, with a search for lower electronic states (76 atoms): 111 s on 16 vCPUs (Intel Xeon).", "RPBE single point, with a search for lower electronic states (76 atoms): 231 s on 16 vCPUs (Intel Xeon).", "HSE06-D3(BJ) single point, with a search for lower electronic states (76 atoms): 817 s on 16 vCPUs (AMD EPYC).", "rev-vdW-DF2 single points on 3 structures in the DFT code, with a search for lower electronic states (77 atoms): 1,050 s on 16 vCPUs (Intel Xeon).", "RPBE single points on 3 structures in the DFT code, with a search for lower electronic states (77 atoms): 993 s on 16 vCPUs (Intel Xeon).", "HSE06-D3(BJ) single points on 3 structures in the DFT code, with a search for lower electronic states (77 atoms): 2,072 s on 32 vCPUs (Intel Xeon).", "r²SCAN+rVV10 force constants by finite differences in the DFT code, 4 runs (71 to 77 atoms): 1,008 to 9,773 s each on 16 vCPUs (AMD EPYC, Intel Xeon).", "r²SCAN+rVV10 force constants by finite differences in the DFT code, 2 runs (1 to 6 atoms): 106 to 167 s each on 8 vCPUs (AMD EPYC, Intel Xeon).", "single points of a molecule or a capped cluster in HSE06-D3(BJ), ωB97M-V, r²SCAN+rVV10, in a triple-zeta basis, in the DFT code, 6 runs (1 to 19 atoms): 4 to 81 s each on 8 vCPUs (AMD EPYC, Intel Xeon).", "CCSD(T) of a molecule or a capped cluster in a triple-zeta basis, with MP2 in a quadruple-zeta one, in the DFT code, 3 runs (18 to 19 atoms): 58 to 248 s each on 32 vCPUs (AMD EPYC).", "CCSD(T) of a molecule or a capped cluster in a triple-zeta basis, with MP2 in a quadruple-zeta one, in the DFT code, 2 runs (1 to 6 atoms): 3 to 16 s each on 8 vCPUs (AMD EPYC, Intel Xeon).", "CCSD(T) of a molecule or a capped cluster in a triple-zeta basis, with MP2 in a quadruple-zeta one, in the DFT code (13 atoms): 260 s on 16 vCPUs (Intel Xeon)."]}